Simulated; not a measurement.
{"formula": "MnPd2O6", "space_group": "P-31m", "property": "infrared spectrum", "method": {"name": "r²SCAN+rVV10, from the harmonic vibrations at Γ and the Born charges, with those charges from Berry phases, and with the electronic permittivity in HSE06", "program": "dft", "known_error": "In our tests of r²SCAN on 200 measured infrared and Raman lines of 41 crystals, half of the frequencies were within 1.6% and nine in ten within 7%, soft ones worst, but no intensity was compared with a measurement; none of those tests was on a magnet."}, "notes": ["In our tests HSE06's electronic permittivity was 5% below the measured one in MnO, and 7 to 25% below PBEsol+U's in four oxides.", "By symmetry, the optical modes are 2A1g + 4Eg, seen in Raman spectra alone; 3A2u + 4Eu, seen in infrared spectra alone; and A1u + 2A2g, seen in neither.", "Only a few kinds of bond are examined in naming a mode's motion, so it may also stretch others.", "The lines are at their harmonic, transverse frequencies. Stability away from Γ wasn't calculated. Intensities are areas, averaged over directions and for a mole of the formula as it's written. A relative one has the largest as 100, and is null where symmetry forbids the line. Brackets give the direction of the field that is absorbed. Only the main shares of the kinetic energy are given.", "The remaining notes are on the crystal's structure and ground state.", "Without a U, the gap in r²SCAN+rVV10 of a compound with moments on an open d shell can be several times too narrow.", "r²SCAN+rVV10 can choose the wrong magnetic order, or give one to a crystal that really has none."], "caution": "The crystal's structure or ground state is in some doubt; see the notes after the results.", "structure": {"cell": {"a": 5.163, "c": 4.27}, "sites": [["Mn", "1a", 0, 0, 0], ["Pd", "2c", "1/3", "2/3", 0], ["O", "6k", 0.3208, 0, 0.2256]], "relaxed_in": "r²SCAN+rVV10", "starting_structure": "a calculated one from the Alexandria database"}, "values": {"infrared_active_lines": 7, "strongest_line_cm-1": 503, "its_intensity_km_per_mol": 4755, "total_intensity_km_per_mol": 7210, "highest_polar_longitudinal_frequency_cm-1": 660, "lines": [{"frequency_cm-1": 169, "symmetry": "A2g", "relative_intensity": null, "raman_active": false, "kinetic_energy": "Pd 80%, O 20%"}, {"frequency_cm-1": 193, "symmetry": "A2u (∥ c)", "relative_intensity": 0, "raman_active": false, "kinetic_energy": "Mn 54%, O 25%, Pd 21%"}, {"frequency_cm-1": 313, "symmetry": "Eg", "relative_intensity": null, "raman_active": true, "kinetic_energy": "Pd 86%"}, {"frequency_cm-1": 346, "symmetry": "Eu (⊥ c)", "relative_intensity": 4, "raman_active": false, "kinetic_energy": "Mn 63%, O 20%, Pd 18%"}, {"frequency_cm-1": 406, "symmetry": "A2u (∥ c)", "relative_intensity": 0, "raman_active": false, "kinetic_energy": "O 74%, Mn 24%", "motion": "stretches Mn–O"}, {"frequency_cm-1": 481, "symmetry": "A2g", "relative_intensity": null, "raman_active": false, "kinetic_energy": "O 80%, Pd 20%", "motion": "stretches Pd–O"}, {"frequency_cm-1": 483, "symmetry": "Eg", "relative_intensity": null, "raman_active": true, "kinetic_energy": "O 100%", "motion": "stretches Mn–O"}, {"frequency_cm-1": 497, "symmetry": "Eu (⊥ c)", "relative_intensity": 36, "raman_active": false, "kinetic_energy": "O 87%", "motion": "stretches Mn–O and Pd–O"}, {"frequency_cm-1": 503, "symmetry": "Eu (⊥ c)", "relative_intensity": 100, "raman_active": false, "kinetic_energy": "O 81%", "motion": "stretches Pd–O"}, {"frequency_cm-1": 520, "symmetry": "Eg", "relative_intensity": null, "raman_active": true, "kinetic_energy": "O 93%", "motion": "stretches Pd–O"}, {"frequency_cm-1": 537, "symmetry": "A1g", "relative_intensity": null, "raman_active": true, "kinetic_energy": "O 100%"}, {"frequency_cm-1": 567, "symmetry": "Eg", "relative_intensity": null, "raman_active": true, "kinetic_energy": "O 93%", "motion": "stretches Pd–O"}, {"frequency_cm-1": 567, "symmetry": "Eu (⊥ c)", "relative_intensity": 8, "raman_active": false, "kinetic_energy": "O 85%", "motion": "stretches Pd–O"}, {"frequency_cm-1": 581, "symmetry": "A1u", "relative_intensity": null, "raman_active": false, "kinetic_energy": "O 100%", "motion": "stretches Pd–O"}, {"frequency_cm-1": 590, "symmetry": "A2u (∥ c)", "relative_intensity": 3, "raman_active": false, "kinetic_energy": "O 75%, Pd 18%", "motion": "stretches Pd–O"}, {"frequency_cm-1": 599, "symmetry": "A1g", "relative_intensity": null, "raman_active": true, "kinetic_energy": "O 100%", "motion": "stretches Mn–O"}]}, "ground_state": {"method": "r²SCAN+rVV10", "program": "dft", "energy_above_hull_meV_per_atom": 70, "magnetic_order": "ferromagnetic", "kind_of_order_is_decided_in_this_method": false}, "notes_on_the_results": {"notes": ["The Born charges, as means over directions and each element's atoms, are 4.52 for Mn, 3.42 for Pd and −1.89 for O. A line's dipole needn't follow from the mean Born charges, since their principal values run from 1.19 to 6.19 for Mn, from 0.91 to 4.68 for Pd and from −2.64 to −0.50 for O.", "The remaining notes are on the crystal's structure and ground state.", "The magnetic order is undecided, since the lowest states are too close to rank with confidence.", "The gap depends on the order: in r²SCAN+rVV10 and on the same k-points, another state, with opposed spins and no net moment, has a gap that is 0.20 eV wider."]}, "run_times": {"this_property": ["r²SCAN+rVV10 finite-difference Γ-point phonons with their ground state (9 atoms, 162 k-points, spin-polarised): 37 s on 16 vCPUs (AMD EPYC).", "r²SCAN+rVV10 single point with Berry-phase polarisation (9 atoms, 252 k-points, spin-polarised): 12 s on 4 vCPUs (Intel Xeon).", "r²SCAN+rVV10 single point with Berry-phase polarisation, 6 runs (9 atoms, 252 k-points, spin-polarised): 8 to 17 s each on 16 vCPUs, summing to 69 s.", "HSE06 single point (9 atoms, 4×4×4 k-mesh, spin-polarised): 11 s on 16 vCPUs (AMD EPYC).", "HSE06 DFPT permittivity and Born charges with their ground state (9 atoms, 4×4×4 k-mesh, further k-points of its own for the field's response, spin-polarised): 2.6 min on 16 vCPUs (AMD EPYC).", "Together these used 73 vCPU-minutes."]}}